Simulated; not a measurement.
{"formula": "HfTiCu4", "space_group": "Cmmm", "property": "altermagnetism and spin splitting", "method": {"name": "r²SCAN", "program": "dft", "known_error": "Its classing of a given order agreed with a second analysis for all 137 antiferromagnets in our tests, so it is as sure as the calculated order and structure."}, "notes": ["The values leave out spin–orbit coupling.", "The remaining notes are on the crystal's structure and ground state.", "r²SCAN can give a metal moments that are too large, or that the real one lacks, and can choose the wrong order."], "values": {"is_altermagnet": false, "largest_spin_moment_within_a_sphere_μB": 0.68}, "structure": {"cell": {"a": 4.527, "b": 8.26, "c": 4.516}, "sites": [["Hf", "2a", 0, 0, 0], ["Ti", "2c", 0.5, 0, 0.5], ["Cu", "4i", 0, 0.3264, 0], ["Cu", "4j", 0, 0.1796, 0.5]], "relaxed_in": "r²SCAN", "starting_structure": "a calculated one from the Alexandria database"}, "ground_state": {"method": "r²SCAN", "program": "dft", "energy_above_hull_meV_per_atom": 43, "magnetic_order": "antiferromagnetic"}, "notes_on_the_results": {"notes": ["In the calculated order, spins are parallel out to 4.52 Å, and opposed in all of the Ti–Ti pairs at 4.71 Å and in none at 6.39 Å. The real crystal's pattern can be another.", "It isn't an altermagnet, since a translation takes one spin's atoms to the other's, which makes the two spins' bands the same at every k-point. None of the orders that were searched is one."]}}